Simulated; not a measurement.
{"formula": "Pd7CuAg4", "space_group": "P-3m1", "property": "relaxed structure and formation energy", "method": {"name": "r²SCAN", "program": "dft", "known_error": "On alloys and other crystals with few anions or none in our tests, it missed measured formation enthalpies by 0.05 eV per atom and volumes by 1.5% on average. Its competing phases and elements may have used any of our builds. Put on one zero, their energies agreed within 0.13 meV per atom in nine of ten, but about one magnetic run in fifty ended in another state."}, "notes": ["A learned potential took the relaxation's first steps, and DFT finished it. No distortion of lower symmetry was looked for, except any that an order of spins or orbitals brings, so the crystal may be unstable against one.", "The hull is built from a list of measured and predicted phases of these elements, in the same method. Most of those were relaxed by a learned potential and then loosely by DFT, which in a few left the potential's cell as it was.", "In our tests the cohesive energies of 22 transition metals missed by 0.4 eV per atom on average, and a compound carries its elements' errors in proportion.", "The states at the Fermi level are averaged over about 0.1 eV.", "A label such as Pd1 counts that element's sites, in the structure's order.", "The formation energy is relative to fcc Pd (ferromagnetic in r²SCAN, unlike the real metal; the moments lower that metal by about 10 meV per Pd atom), fcc Cu and fcc Ag.", "Our list of phases has no other structure of this formula, so none was compared."], "structure": {"cell": {"a": 2.793, "c": 27.27}, "sites": [["Pd", "1a", 0, 0, 0], ["Pd", "2c", 0, 0, 0.254], ["Pd", "2d", "1/3", "2/3", 0.1707], ["Pd", "2d", "1/3", "2/3", 0.4252], ["Cu", "1b", 0, 0, 0.5], ["Ag", "2d", "1/3", "2/3", 0.6608], ["Ag", "2d", "1/3", "2/3", 0.9145]], "relaxed_in": "r²SCAN", "before_relaxation": {"source": "a calculated one from the Alexandria database", "space_group": "P-3m1", "cell": {"a": 2.824, "c": 27.685}, "sites": [["Pd", "1a", 0, 0, 0], ["Pd", "2c", 0, 0, 0.2536], ["Pd", "2d", "1/3", "2/3", 0.1708], ["Pd", "2d", "1/3", "2/3", 0.4249], ["Cu", "1b", 0, 0, 0.5], ["Ag", "2d", "1/3", "2/3", 0.6611], ["Ag", "2d", "1/3", "2/3", 0.9145]]}}, "values": {"formation_energy_eV_per_atom": -0.054, "energy_above_hull_meV_per_atom": 18, "cohesive_energy_eV_per_atom": 3.73, "band_gap_eV": 0.0, "states_at_fermi_level_per_eV_per_atom": 0.72, "unenhanced_sommerfeld_coefficient_mJ_per_K2_per_mol_of_atoms": 1.69, "density_g_per_cm3": 11.17, "volume_Å3_per_atom": 15.35, "magnetic_order": "none", "dimensions_of_bonding": 3, "is_polar": false, "nearest_neighbours_Å": {"Pd–Cu": 2.6, "Ag–Ag": 2.79, "Pd–Pd": 2.79}, "neighbours": {"Pd1": "6 Pd at 2.79 Å and 6 Ag at 2.84 Å [cuboctahedron]", "Pd2 and Pd3": "9 Pd at 2.79 Å and 3 Ag at 2.83 Å [cuboctahedron]", "Pd4": "3 Cu at 2.60 Å, 6 Pd at 2.79 Å and 3 Ag at 2.84 Å [cuboctahedron]", "Cu": "6 Pd at 2.60 Å and 6 Cu at 2.79 Å [cuboctahedron]", "Ag1 and Ag2": "6 Ag at 2.79 Å and 6 Pd at 2.83 to 2.84 Å [cuboctahedron]"}, "lowest_mixture_of_other_formulas": [{"formula": "PdAg", "space_group": "R-3m", "share_of_atoms": 0.667, "formation_energy_eV_per_atom": -0.076, "structure_is_from": "the Materials Project"}, {"formula": "PdCu", "space_group": "Pm-3m", "share_of_atoms": 0.167, "formation_energy_eV_per_atom": -0.124, "structure_is_from": "the Materials Project"}, {"formula": "Pd", "share_of_atoms": 0.167}], "energy_above_that_mixture_meV_per_atom": 18}, "notes_on_the_results": {"notes": ["No lower state came from starting with parallel or opposed spins."]}, "run_times": {"relaxation_and_ground_state": ["The learned potential PET-MAD, first guess at the structure, which DFT may not use (12 atoms): 11 s on 4 vCPUs (Intel Xeon).", "r²SCAN single point, 14 runs (12 atoms): from 13 s (225 k-points, light settings) to 46 s (225 k-points, spin-polarised, light settings) on 4 vCPUs (Intel Xeon), summing to 6.9 min.", "r²SCAN single point (24 atoms, 196 k-points, spin-polarised, light settings): 55 s on 16 vCPUs (Intel Xeon).", "r²SCAN relaxation, 2 runs (12 atoms): 5 s (225 k-points, 6 steps) and 22 s (648 k-points, 4 steps) on 16 vCPUs.", "r²SCAN single point with band energies (12 atoms, 392 k-points, bands at 122 k-points): 21 s on 16 vCPUs (Intel Xeon).", "Together these used 56 vCPU-minutes."]}}